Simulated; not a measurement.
{"formula": "LiTi2N3", "space_group": "Immm", "property": "Bader charges", "method": {"name": "r²SCAN, with Bader's analysis of the density", "program": "our DFT code", "known_error": "In our tests on over 100 crystals, our DFT code's and VASP's mean charges of an element differed by 0.01 e in the median, and by about 0.3 e at most, in perchlorates, where our DFT code's match a calculation with all the electrons."}, "notes": ["Sites are numbered by element in the order of the structure's list, and are given only where an element's atoms differ by 0.05 e or more.", "A Bader charge is not an oxidation state: in a salt it's usually smaller, and in an alloy it also counts how the atoms share the space.", "Our own script averages the atoms' charges, and gives any maximum of the density on a bond between two like atoms of a non-metal or metalloid to those atoms."], "caution": "The crystal's structure or ground state is in some doubt; see the notes after the results.", "structure": {"cell": {"a": 2.976, "b": 4.119, "c": 9.091}, "sites": [["Li", "2a", 0, 0, 0], ["Ti", "4i", 0, 0, 0.3372], ["N", "2d", 0.5, 0, 0.5], ["N", "4j", 0.5, 0, 0.1857]], "relaxed_in": "r²SCAN", "starting_structure": "a calculated one from the Open Quantum Materials Database"}, "values": {"mean_charges_e": {"Li": 0.88, "Ti": 2.07, "N": -1.67}, "charges_of_unlike_sites_e": {"N1": -1.73, "N2": -1.64}, "mean_basin_volumes_Å3": {"Li": 2.8, "Ti": 7.2, "N": 12.8}}, "ground_state": {"method": "r²SCAN", "program": "our DFT code", "energy_above_hull_meV_per_atom": 0, "magnetic_order": "none"}, "notes_on_the_results": {"notes": ["The remaining notes are on the crystal's structure and ground state.", "In r²SCAN, a gap as narrow as this crystal's is often half the real one, or less."]}, "run_times": {"this_property": ["Our DFT code, r²SCAN single point with Bader charges (6 atoms, 648 k-points): 11 s on 4 vCPUs (Intel Xeon)."]}}